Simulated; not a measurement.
{"formula": "CsSbSe2", "space_group": "P2_1/c", "property": "an insulator's quasiparticle gap, as photoemission measures it", "method": {"name": "a repeat of G₀W₀, starting from the crystal as relaxed in r²SCAN+rVV10", "program": "VASP 6.6.1", "settings": {"start": "r²SCAN"}, "as_run": ["G₀W₀ was repeated only on a coarser k-mesh and with the smaller bases, with no estimate of the repeat's own error. The corrections for finer meshes and for the largest basis are our DFT code's in both results, and are unchecked."], "by_quantity": ["band gap, least direct gap: G₀W₀ from r²SCAN"], "the_first_calculation_in_general": "One step of many-body perturbation theory corrects a starting functional's band edges for screened exchange and correlation. Excitons, phonons and spin–orbit coupling, which usually lower absorption edges, are left out. Started from r²SCAN it averaged 0.1 eV above 24 simple solids' measured gaps, and started from HSE06 0.3, scattering by 0.2. From r²SCAN, shallow filled d levels left gaps too narrow, by 1.4 eV in CuCl and 0.5 in ZnO, probably partly because our basis is incomplete. Our DFT code calculates the quasiparticle levels. Our own scripts extrapolate them in plane waves and k-points, interpolate the corrections onto the crystal's denser bands, and for heavy atoms may estimate spin–orbit coupling from its effect in r²SCAN."}, "caution": "Some of these results are doubtful; see the notes after them.", "structure": {"cell": {"a": 7.569, "b": 10.193, "c": 7.477, "beta": 102.74}, "sites": [["Cs", "4e", 0.1655, 0.5614, 0.2881], ["Sb", "4e", 0.4096, 0.1692, 0.369], ["Se", "4e", 0.1725, 0.2477, 0.5453], ["Se", "4e", 0.3233, 0.5699, 0.7964]], "relaxed_in": "r²SCAN+rVV10", "starting_structure": "a measured one from the Crystallography Open Database"}, "values": {"band_gap_by_G₀W₀_from_r²SCAN_in_eV": 2.37, "least_direct_gap_by_G₀W₀_from_r²SCAN_in_eV": 2.62, "excess_of_the_least_direct_gap_over_the_band_gap_by_G₀W₀_from_r²SCAN_in_eV": 0.24}, "notes_on_the_results": {"notes": ["VASP repeated G₀W₀ from r²SCAN on the ground state's structure, with its own PAW files, on 2 k-points. A band edge lies off that mesh, so the two codes are taken to differ there as they do on it. VASP also repeated the runs that extrapolate the basis, up to a cutoff of 165 eV in the screening, on a coarse mesh. The corrections for finer meshes and higher cutoffs are our DFT code's.", "Band gap by G₀W₀: 2.37 eV with VASP's runs in place of those of our DFT code, against 2.36 from our DFT code alone. The least direct gap is 2.62 eV, against 2.60.", "G₀W₀ was repeated only on a coarser k-mesh and with the smaller bases, with no estimate of the repeat's own error. The corrections for finer meshes and for the largest basis are our DFT code's in both results, and are unchecked."]}, "run_times": {"this_calculation": ["VASP, G₀W₀@r²SCAN quasiparticle energies with their ground state (16 atoms, 2 k-points, 1,440 bands, 100 eV screening cutoff): 37 min on 16 vCPUs (AMD EPYC).", "VASP, G₀W₀@r²SCAN quasiparticle energies with their ground state, 2 runs (16 atoms, 2 k-points): 55 min (1,560 bands, 105 eV screening cutoff) and 2.5 h (2,880 bands, 165 eV screening cutoff) on 60 vCPUs (AMD EPYC).", "Together these used 216 vCPU-hours."]}}